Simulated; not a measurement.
{"formula": "LaPd2Ga2", "space_group": "P4/nmm", "property": "orbital make-up of the electronic states", "method": {"name": "r²SCAN, with Löwdin's projections of the states", "program": "our DFT code", "known_error": "In our tests on 61 crystals, our DFT code and VASP agreed within 0.05 eV on a centre and 1 point on a share nine times in ten, but another choice of orbitals often changes a share by 10 to 60% of itself, and typically moves a centre by 0.1 eV, or by 0.3 for an early metal's d and 0.7 for a metal's p."}, "notes": ["Our DFT code projects the states on free atoms' orbitals, made orthogonal by Löwdin's method, and our own script averages over energy, so counts and shares are approximate.", "A shell's centre is the mean energy of the middle 80% of its filled states, over all its element's atoms, and its marks are the means around their 10% and 90% points. Its count includes its share of the bonds, so a formally empty shell has one too.", "Energies are from the Fermi level, and states are counted down to −12 eV, or −17 for La 5d, Ga 4s and Ga 4p. A shell may have gaps between its marks, so its centre is a mean and needn't be a level. Weight in a distant band can pull a mark far out, and the centre too.", "Densities of states are of both spins, and are converged to about 5%, except beside narrow peaks and in dips. Those at the Fermi level are averaged over about 0.1 eV, so beside a steep edge they take in its tail.", "The rest of the states lies in shells that aren't named, such as most elements' outer s, or in no orbital, as between the atoms. Most metals' empty p shells aren't projected on, so their neighbours' counts and shares take in part of that weight.", "The d shell of La is wide enough to take in part of the neighbours' states, so its weight in the filled states and at the Fermi level can be too high.", "The f shell of La is empty in the free atom, so its count is mixed in from other states, and its weight in the filled states and at the Fermi level depends much on the projection."], "caution": "The crystal's structure or ground state is in some doubt; see the notes after the results.", "structure": {"origin_choice": 2, "cell": {"a": 4.426, "c": 10.008}, "sites": [["La", "2c", 0.25, 0.25, 0.2508], ["Pd", "2a", 0.75, 0.25, 0], ["Pd", "2c", 0.25, 0.25, 0.6284], ["Ga", "2b", 0.75, 0.25, 0.5], ["Ga", "2c", 0.25, 0.25, 0.8779]], "relaxed_in": "r²SCAN", "starting_structure": "a calculated one from the Materials Project"}, "values": {"filled_shells": {"La 5d": {"electrons_per_atom": 2.0, "centre_eV": -2.45, "lower_mark_eV": -6.7, "upper_mark_eV": -0.2}, "La 4f": {"electrons_per_atom": 0.2, "centre_eV": -1.85, "lower_mark_eV": -4.8, "upper_mark_eV": -0.2}, "Pd 4d": {"electrons_per_atom": 9.2, "centre_eV": -3.45, "lower_mark_eV": -4.7, "upper_mark_eV": -2.3}, "Ga 4s": {"electrons_per_atom": 1.2, "centre_eV": -6.55, "lower_mark_eV": -8.2, "upper_mark_eV": -1.7}, "Ga 4p": {"electrons_per_atom": 2.1, "centre_eV": -2.65, "lower_mark_eV": -5.5, "upper_mark_eV": -0.3}}, "states_at_the_fermi_level_per_eV_per_atom": 0.65, "mean_states_per_eV_per_atom_in_ranges_from_the_fermi_level": {"−1.5 to 0 eV": 0.5, "−0.3 to 0 eV": 0.62, "0 to 0.3 eV": 0.63, "0 to 1.5 eV": 0.51}, "shares_at_the_fermi_level_percent": {"Ga 4p": 43, "La 5d": 29, "Pd 4d": 15, "Ga 4s": 3, "La 4f": 3, "the rest": 7}, "states_at_the_fermi_level_per_eV_per_atom_of_its_element": {"La 5d": 0.92, "La 4f": 0.099, "Pd 4d": 0.25, "Ga 4s": 0.056, "Ga 4p": 0.7}}, "ground_state": {"method": "r²SCAN", "program": "our DFT code", "energy_above_hull_meV_per_atom": 0, "magnetic_order": "none"}, "notes_on_the_results": {"notes": ["Within 1.5 eV of the Fermi level the density of states, per eV and atom and averaged over about 0.1 eV, is highest (0.67) at −0.40 eV. Within 1.5 eV of the Fermi level it is lowest (0.31) at −1.25 eV.", "The remaining notes are on the crystal's structure and ground state.", "Learned potentials relaxed some other structures of this formula and put them higher, and DFT didn't calculate them, so one may still be lower."]}, "run_times": {"this_property": ["Our DFT code, r²SCAN single point with density of states (10 atoms, 256 k-points, 1,575-point k-mesh for the density of states): 17 s on 16 vCPUs (AMD EPYC)."]}}